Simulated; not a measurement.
{"formula": "Au(O2)F", "space_group": "C222_1", "property": "relaxed structure and formation energy", "method": {"name": "r²SCAN+rVV10", "program": "dft", "known_error": "On layered crystals in our tests, it missed measured formation enthalpies by 0.08 eV per atom and volumes by 1.9% on average. Its competing phases and elements may have used any of our builds. Put on one zero, their energies agreed within 0.13 meV per atom in nine of ten, but about one magnetic run in fifty ended in another state."}, "notes": ["The values with spin–orbit coupling rest on a further run, with no atom moved. All the others leave it out.", "The hull is built from a list of measured and predicted phases of these elements, in the same method. Most of those were relaxed by a learned potential and then loosely by DFT, which in a few left the potential's cell as it was.", "In our tests the cohesive energies of 22 transition metals missed by 0.4 eV per atom on average, and a compound carries its elements' errors in proportion.", "The formation energy is relative to fcc Au, O₂ molecules and F₂ molecules.", "Our list of phases has no other structure of this formula, so none was compared."], "caution": "Some of these results are doubtful; see the notes after them.", "values": {"formation_energy_eV_per_atom": -0.363, "energy_above_hull_meV_per_atom": 145, "cohesive_energy_eV_per_atom": 2.96, "band_gap_eV": 1.01, "gap_is_direct": false, "least_direct_gap_eV": 1.43, "density_g_per_cm3": 7.65, "volume_Å3_per_atom": 13.45, "magnetic_order": "none", "formation_energy_with_spin_orbit_eV_per_atom": -0.367, "band_gap_with_spin_orbit_eV": 0.95, "least_direct_gap_with_spin_orbit_eV": 1.35, "dimensions_of_bonding": 2, "is_polar": false, "nearest_neighbours_Å": {"O–O": 1.32, "Au–O": 1.99, "Au–F": 2.08}, "neighbours": {"Au": "2 O at 1.99 Å and 2 F at 2.08 Å [AuO₂F₂ square, angles 84 to 105°]", "O": "1 O at 1.32 Å and 1 Au at 1.99 Å (O–O–Au 118°)", "F": "2 Au at 2.08 Å (124° apart)"}, "shortest_distances_of_other_pairs_Å": {"Au–Au": 3.68}, "lowest_mixture_of_other_formulas": [{"formula": "AuOF", "space_group": "P-1", "share_of_atoms": 0.75, "formation_energy_eV_per_atom": -0.654, "structure_is_from": "our own calculations"}, {"formula": "O2", "space_group": "C2/m", "share_of_atoms": 0.25, "formation_energy_eV_per_atom": -0.068, "structure_is_from": "the Materials Project"}], "energy_above_that_mixture_meV_per_atom": 145}, "structure": {"cell": {"a": 6.755, "b": 7.639, "c": 4.172}, "sites": [["Au", "4a", 0.2246, 0, 0], ["O", "8c", 0.0952, 0.3643, 0.7847], ["F", "4b", 0, 0.1277, 0.25]], "relaxed_in": "r²SCAN+rVV10", "before_relaxation": {"source": "a calculated one from the Open Quantum Materials Database", "space_group": "P2_1", "cell": {"a": 5.159, "b": 3.895, "c": 5.34, "beta": 97.16}, "sites": [["Au", "2a", 0.2246, 0, 0.2253], ["O", "2a", 0.265, 0.7076, 0.5407], ["O", "2a", 0.4513, 0.7955, 0.723], ["F", "2a", 0.1366, 0.2522, 0.8758]]}}, "notes_on_the_results": {"notes": ["DFT reaches this structure both by itself and after a learned potential has taken the relaxation's first steps. No distortion of lower symmetry was looked for, except any that an order of spins or orbitals brings, so the crystal may be unstable against one.", "The crystal's relaxation began in space group P2_1 with 8 atoms in the primitive cell, and ended within 0.03 Å of the higher symmetry of space group C222_1.", "Through its 2 O and 2 F, Au shares corners with 2 Au (Au–F–Au 124°).", "The strongest bonds, judged by their lengths, form layers, and the shortest contact between those is O–F at 2.73 Å.", "No moments survive from a start with parallel spins.", "The band gap is indirect, from the zone-boundary point k = (0, 1, 0) to a point near k = (0.19, 0.01, 0). The least direct gap lies at a point near k = (0.27, 0.02, 0). Here k is in the reciprocal axes of the conventional cell.", "In our tests on compounds of Rh, Ir, Pd, Pt or Au with oxygen or a halogen, so narrow a gap in r²SCAN+rVV10 was typically 45 to 65% narrower than HSE06's, which may itself be too wide."]}, "run_times": {"relaxation_and_ground_state": ["The learned potential PET-MAD, first guess at the structure, which DFT may not use (8 atoms): 17 s on 4 vCPUs (AMD EPYC).", "r²SCAN+rVV10 single point, 3 runs (8 atoms): from 7 s (54 k-points) to 12 s (90 k-points, spin-polarised) on 4 vCPUs (AMD EPYC), summing to 31 s.", "r²SCAN+rVV10 relaxation, 4 runs (8 atoms): from 8 s (54 k-points, 2 steps) to 25 s (90 k-points, 11 steps) on 4 vCPUs (AMD EPYC), summing to 60 s.", "r²SCAN+rVV10 relaxation (8 atoms, 360 k-points, 3 steps): 11 s on 16 vCPUs (AMD EPYC).", "r²SCAN+rVV10 single point with band energies (8 atoms, 90 k-points, bands at 173 k-points): 7 s on 16 vCPUs (AMD EPYC).", "r²SCAN+rVV10 single point with band energies (8 atoms, 90 k-points, bands at 27 k-points): 10 s on 4 vCPUs (AMD EPYC).", "r²SCAN+rVV10+SOC single point with band energies (8 atoms, 54 k-points, bands at 16 k-points): 8 s on 16 vCPUs (AMD EPYC).", "Together these used 15 vCPU-minutes."]}}